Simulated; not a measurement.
{"formula": "Hg5Tl2Te", "space_group": "Cm", "property": "Bader charges", "method": {"name": "r²SCAN, with Bader's analysis of the density", "program": "our DFT code", "known_error": "In our tests on over 100 crystals, our DFT code's and VASP's mean charges of an element differed by 0.01 e in the median, and by about 0.3 e at most, in perchlorates, where our DFT code's match a calculation with all the electrons."}, "notes": ["A Bader charge is not an oxidation state: in a salt it's usually smaller, and in an alloy it also counts how the atoms share the space.", "Our own script averages the atoms' charges, and gives any maximum of the density on a bond between two like atoms of a non-metal or metalloid to those atoms.", "Electrons between the atoms, as in an electride, count as an atom's unless the density has a maximum there.", "The values leave out spin–orbit coupling."], "structure": {"cell": {"a": 13.015, "b": 5.334, "c": 7.063, "beta": 91.42}, "sites": [["Hg", "2a", 0, 0, 0], ["Hg", "2a", 0.0923, 0, 0.6111], ["Hg", "2a", 0.2222, 0, 0.2562], ["Hg", "2a", 0.4822, 0, 0.5008], ["Hg", "2a", 0.6079, 0, 0.1431], ["Tl", "2a", 0.3562, 0, 0.8772], ["Tl", "2a", 0.8491, 0, 0.3874], ["Te", "2a", 0.7256, 0, 0.76]], "relaxed_in": "r²SCAN", "starting_structure": "a calculated one from the Alexandria database"}, "values": {"mean_charges_e": {"Hg": -0.05, "Tl": 0.39, "Te": -0.53}, "mean_basin_volumes_Å3": {"Hg": 29.6, "Tl": 29.6, "Te": 38.0}}, "ground_state": {"method": "r²SCAN", "program": "our DFT code", "energy_above_hull_meV_per_atom": 39, "magnetic_order": "none"}, "run_times": {"this_property": ["Our DFT code, r²SCAN single point with Bader charges (8 atoms, 384 k-points): 29 s on 16 vCPUs (Intel Xeon)."]}}